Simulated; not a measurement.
{"formula": "PaBr4F", "space_group": "I4/m", "property": "orbital make-up of the electronic states", "method": {"name": "r²SCAN+rVV10, with Löwdin's projections of the states", "program": "our DFT code", "known_error": "In our tests on 61 crystals, our DFT code and VASP agreed within 0.05 eV on a centre and 1 point on a share nine times in ten, but another choice of orbitals often changes a share by 10 to 60% of itself, and typically moves a centre by 0.1 eV, or by 0.3 for an early metal's d and 0.7 for a metal's p."}, "notes": ["Our DFT code projects the states on free atoms' orbitals, made orthogonal by Löwdin's method, and our own script averages over energy, so counts and shares are approximate.", "A shell's centre is the mean energy of the middle 80% of its filled states, over all its element's atoms, and its marks are the means around their 10% and 90% points. Its count includes its share of the bonds, so a formally empty shell has one too.", "What a shell has below the lowest energy that is counted, as in the 2s bands of N, O and F, is left out, so its count can be short.", "Energies are from the valence-band top, and states are counted down to −12 eV. A shell may have gaps between its marks, so its centre is a mean and needn't be a level. Weight in a distant band can pull a mark far out, and the centre too.", "In reality the 5f states of Pa are much changed by spin–orbit coupling and by correlation, which are left out, so their figures are only a rough guide.", "The shares of the highest filled and the lowest empty state are means over any states that are degenerate with them. Those within 0.3 eV can differ, since a flatter band nearby can outweigh that state.", "The rest of the states lies in shells that aren't named, such as most elements' outer s, or in no orbital, as between the atoms. Most metals' empty p shells aren't projected on, so their neighbours' counts and shares take in part of that weight.", "The d shell of Pa is wide enough to take in part of the neighbours' states, so its weight in the filled states can be too high.", "These states are calculated without spin–orbit coupling, which would split Br 4p.", "The remaining notes are on the crystal's structure and ground state.", "Few compounds of Pa have been made, so a missing competing phase is likelier than usual.", "Where empty 5f levels set the gap, that in r²SCAN+rVV10 can be far narrower than a hybrid functional's, and we haven't tested it against measurement.", "With spin–orbit coupling a gap in r²SCAN+rVV10 is usually too narrow, so it needn't be nearer the real one than the gap without."], "values": {"filled_shells": {"Pa 6d": {"electrons_per_atom": 1.8, "centre_eV": -2.47, "lower_mark_eV": -5.8, "upper_mark_eV": -0.8}, "Pa 5f": {"electrons_per_atom": 1.6, "centre_eV": -1.18, "lower_mark_eV": -4.4, "upper_mark_eV": -0.5}, "Br 4p": {"electrons_per_atom": 5.1, "centre_eV": -1.24, "lower_mark_eV": -2.5, "upper_mark_eV": -0.4}, "F 2p": {"electrons_per_atom": 5.3, "centre_eV": -5.55, "lower_mark_eV": -6.7, "upper_mark_eV": -5.2}}, "shares_within_0.3_eV_of_the_valence_band_top_percent": {"Br 4p": 98, "Pa 5f": 1}, "shares_within_0.3_eV_of_the_conduction_band_bottom_percent": {"Pa 5f": 96, "Br 4p": 2, "the rest": 1}, "shares_of_the_highest_filled_state_percent": {"Br 4p": 97, "Pa 5f": 3, "the rest": 1}, "shares_of_the_lowest_empty_state_percent": {"Pa 5f": 100}}, "structure": {"cell": {"a": 9.303, "c": 4.502}, "sites": [["Pa", "2a", 0, 0, 0], ["Br", "8h", 0.0756, 0.2753, 0], ["F", "2b", 0, 0, 0.5]], "relaxed_in": "r²SCAN+rVV10", "starting_structure": "a calculated one from the Alexandria database"}, "ground_state": {"method": "r²SCAN+rVV10", "program": "our DFT code", "energy_above_hull_meV_per_atom": 15, "magnetic_order": "none"}, "run_times": {"this_property": ["Our DFT code, r²SCAN+rVV10 single point with density of states (6 atoms, 6×6×6 k-mesh, 14×14×14 k-mesh for the density of states): 14 s on 16 vCPUs (AMD EPYC)."]}}